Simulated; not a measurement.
{"formula": "Ag2ScInS4", "space_group": "I-4", "property": "band gap under pressure", "method": {"name": "r²SCAN, from cells of slightly less and more volume with the shape and atoms relaxed, at 0 K", "program": "dft", "known_error": "In our tests of r²SCAN on nine mostly stiff crystals without moments, the gap's dE/d ln V was on average 1.0 eV from the measured one and its dE/dP 7 meV per GPa, though a soft crystal's error per GPa can be many times that."}, "notes": ["The remaining notes are on the crystal's structure and ground state.", "r²SCAN puts Cu's and Ag's filled d levels too high, so such a compound's gap is typically 0.6 to 1.1 eV too narrow, and can close."], "values": {"gap_slope_with_pressure_meV_per_GPa": 29.2, "gap_slope_with_log_volume_eV": -1.73, "least_direct_gap_slope_with_log_volume_eV": -1.61, "hydrostatic_bulk_modulus_GPa": 59.2}, "structure": {"cell": {"a": 5.837, "c": 11.459}, "sites": [["Ag", "2a", 0, 0, 0], ["Ag", "2c", 0, 0.5, 0.25], ["Sc", "2b", 0, 0, 0.5], ["In", "2d", 0, 0.5, 0.75], ["S", "8g", 0.2352, 0.2489, 0.6241]], "relaxed_in": "r²SCAN", "starting_structure": "a calculated one from the Alexandria database"}, "ground_state": {"method": "r²SCAN", "program": "dft", "energy_above_hull_meV_per_atom": 75, "band_gap_eV": 1.93, "magnetic_order": "none"}, "notes_on_the_results": {"notes": ["With 2% less and more volume (steps of 0.02 in ln V), and the shape and atoms relaxed, the pressure changes by +1.24 and −1.13 GPa, which is a bulk modulus of 59.2 GPa. Each 1% of volume changes a by 0.37% and c by 0.27%.", "The r²SCAN gap changes by +35 meV when squeezed and by −34 meV when stretched, so dE/d ln V is −1.73 eV and dE/dP is 29.2 meV per GPa.", "The least direct gap changes by +33 meV when squeezed and by −31 meV when stretched, so its dE/d ln V is −1.61 eV and its dE/dP is 27.2 meV per GPa."]}, "run_times": {"this_property": ["r²SCAN relaxation in a fixed cell, 5 runs (8 atoms, 200 k-points): from 8 s (1 step) to 15 s (3 steps) on 16 vCPUs (AMD EPYC), summing to 55 s.", "r²SCAN single point with band energies, 3 runs (8 atoms, 4×4×4 k-mesh, bands at 45 k-points): 13 to 16 s each on 4 vCPUs (AMD EPYC), summing to 43 s.", "Together these used 18 vCPU-minutes."]}}